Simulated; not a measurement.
{"step": "SiH3SiHSiH3* → SiH3SiH* + SiH3*", "face": "CsCl-type RuSi(110)", "about": "Part of a network of reactions for the thermal atomic layer deposition of RuSi on itself. The slab was cut from the crystal at rev-vdW-DF2's lattice (a = 2.931 Å), and is 6.3 Å thick, with its lowest 50% of atoms held and Ru and Si outermost. In rev-vdW-DF2 it had the lowest surface energy of 8 endings of 5 low-index faces that aren't polar, each in its smallest cell, at chemical potentials midway between those of the film's equilibria with its two neighbouring solids. In rev-vdW-DF2's tests of this slab with Cl, CO and an adatom, a finer k-mesh than the energies' moved an energy of adsorption by up to 0.03 eV (1.5%), a wider cell (where the site was the same) by 0.02 eV (1.1%), and more held layers by 0.04 eV (2.2%), where the percentages are of those energies' mean size. The film is taken to be this form of the crystal, though it may grow in another, or be amorphous.", "method": "Plane-wave PAW DFT in our DFT code. rev-vdW-DF2 made the structures and vibrations, from starts that learned potentials proposed, and r²SCAN+rVV10, optB88-vdW and RPBE are single points on those structures. optB88-vdW is close kin to rev-vdW-DF2, so their agreement shows little, and RPBE has no dispersion, so it binds large fragments too weakly. A star marks what is adsorbed. Each fragment is alone in its cell on a clean face, where a film that grows is crowded and rough. Energies are electronic, with no zero-point energy unless they say so. The slab is Ru32Si32, with its lowest 32 atoms held, in a cell of 0.97 nm² by 25 Å, with a dipole correction. Its k-mesh is 2×2 shifted for structures and 3×3 for energies, which are extrapolated from a Gaussian smearing of 0.2 eV. Each energy had a search for lower electronic states. rev-vdW-DF2's also tested for a magnet, and the other methods have spin only where it found one. Wavenumbers are with the slab held still, so by the reduced mass the stretch of a bond to one of its atoms is too low, by up to about half where that atom is much the lighter. Reactants and products are each at their lowest found, and apart, from runs that aren't among those timed here. Atoms count as bonded within 1.22 times the sum of their covalent radii plus 0.1 Å, and hollows of different stacking aren't told apart.", "search": "The learned potential PET-MAD began 18 scans and 40 guesses with the bonds half made, and refined the lowest, which it also tried at 24 other places. Another learned potential climbed from 32 copies of the lowest tops. A second search began from a low pose of SiH3SiHSiH3* that DFT had relaxed, and DFT also tried pulling that apart. DFT tried 4 of the lowest paths, and a lower one may exist. Moves between sites and conformers are taken to be faster than the step. One calculator jumped between all these structures, which is the likely cause of any warning on its trajectory's energy.", "known_errors": ["Against 15 barriers of small molecules on Ru, Rh, Ir and NiAl, derived from measurements (three are those of functionals that match molecular beams, one of them RPBE), the mean absolute error was 0.41 eV (46% of the mean size) in rev-vdW-DF2, 0.50 (55%) in r²SCAN+rVV10, 0.35 (39%) in optB88-vdW and 0.16 (18%) in RPBE. On average rev-vdW-DF2 put the 7 from the gas 0.56 eV (77%) too low, the 5 splittings on the surface 0.29 eV (31%) too low and the 3 recombinations 0.28 eV (22%) too high. In rev-vdW-DF2, 29 differences between them of over 0.2 eV (0.87 on average) were 58% off, and 86% had the right sign. So rev-vdW-DF2 missed our pass mark (0.2 eV and 25%, with differences under 50% off and 85% right in sign). RPBE met it. Trends between faces are barely tested. No measured case had a halogen, a precursor or a large ligand, or was on Mo or a silicide.", "A random 162 steps were searched again on PET-MAD alone, about three times as hard and from another seed. In rev-vdW-DF2 its top was over 0.1 eV lower (about 14% of a typical barrier) in 24, and that much higher in 11. Only 10 of the lower ones were converged saddles that lead to the products, and those were at most 0.5 eV lower.", "As a test of the program alone, VASP made r²SCAN+rVV10 single points on the same structures for 1099 steps of smaller fragments without spin. Its barriers differed from our DFT code's by a mean 0.004 eV (0.6% of their mean size), and by at most 0.03."], "outcome": "On the lowest proposed path DFT couldn't converge this step's saddle, so the barrier is only an estimate, which may be too high or too low. The top is no stationary point: DFT relaxed it with its reacting coordinates held where PET-MAD's path was highest, and with springs on any other bond within the adsorbate that was about to part. ", "reaction_energy_eV": {"rev-vdW-DF2": -0.15, "r²SCAN+rVV10": -0.11, "optB88-vdW": -0.24, "RPBE": -0.14, "range": "0.13 eV, 81% of their mean size (0.13 eV without RPBE)", "signs": "agree"}, "in_rev-vdW-DF2": {"apart": {"SiH3SiHSiH3*": "Si to 2 Ru and 1 Si (×2); H to 1 Ru (×3); Si to 2 Ru", "SiH3*": "Si to 2 Ru; H to 1 Ru", "SiH3SiH*": "Si to 2 Ru and 1 Si; Si to 2 Ru; H to 1 Ru"}, "at_the_top": {"bonds_to_the_slab_Å": {"Si1–Ru(s)": [2.28, 2.29], "Si1–Si(s)": [2.77, 2.92], "H2–Ru(s)": [1.69], "H4–Ru(s)": [1.69], "Si5–Si(s)": [2.38], "Si5–Ru(s)": [2.39, 2.4], "Si7–Ru(s)": [2.37, 2.58], "H9–Ru(s)": [1.72]}, "own_bonds_Å": {"Si1–H2": 1.77, "Si1–H3": 1.49, "Si1–H4": 1.77, "Si5–H6": 1.5, "Si5–Si7": 2.8, "Si7–H8": 1.5, "Si7–H9": 1.75, "Si7–H10": 1.5}, "bader_charge_e": 0.84, "bader_charges_e": {"Si1": 1.62, "Si5": 0.97, "Si7": 1.84}, "work_function_eV": {"clean": 5.14, "with_it": 4.48}, "d_band_centre_of_the_bonded_atoms_when_clean_eV": -1.33, "largest_move_of_a_slab_atom_Å": 1.44, "wavenumbers_cm-1": "127i 107 180 227 232 259 264 278 323 330 363 364 408 520 533 584 614 635 664 919 923 945 1012 1602 1721 1733 2070 2085 2094 2167", "structure_Å": "Si1 0.00 0.00 1.81; H2 -1.05 -1.43 1.72; H3 -0.09 0.08 3.29; H4 0.74 1.61 1.68; Si5 3.76 -2.68 1.67; H6 3.45 -2.43 3.12; Si7 1.76 -4.60 2.01; H8 0.79 -3.97 2.97; H9 0.76 -6.02 1.74; H10 2.77 -5.31 2.87; Si(s) -1.84 1.26 -0.09; Si(s) 1.63 -1.16 -0.10; Ru(s) -0.99 -1.11 0.06; Ru(s) 0.81 1.20 0.04; Si(s) 5.67 -4.02 1.20; Ru(s) 4.08 -1.11 -0.11; Ru(s) 2.31 -3.51 -0.03; Ru(s) 0.84 -5.97 0.03"}}, "notes": ["Another path has a saddle in rev-vdW-DF2, at +0.79 eV from this top."], "doubts": ["Some of these results are doubtful; see the notes after them."], "notes_on_the_results": {"doubts": ["SiH3SiH* is 0.37 eV higher in rev-vdW-DF2 in the lowest pose found with no bond past the usual limit.", "The top moves an atom of the slab by 1.44 Å, so it doesn't simply lie on the face as that was cut."]}, "run_times": ["a search for a fragment's poses with the learned potential PET-MAD (74 atoms): 534 s on 16 vCPUs (AMD EPYC).", "a search for a step's saddles with the learned potential PET-MAD, 2 runs (74 atoms): 532 to 1,743 s each on 16 vCPUs (AMD EPYC, Intel Xeon).", "rev-vdW-DF2 search for a saddle and its ends in our DFT code, with the learned potential PET-MAD choosing the steps, 4 runs (74 atoms): 268 to 1,528 s each on 16 vCPUs (AMD EPYC).", "rev-vdW-DF2 relaxation of a slab in our DFT code (64 atoms): 22 s on 16 vCPUs (AMD EPYC).", "rev-vdW-DF2 single point on a slab in our DFT code, with a search for lower electronic states, 3 runs (64 to 74 atoms): 13 to 249 s each on 16 vCPUs (AMD EPYC, Intel Xeon).", "r²SCAN+rVV10 single point on a slab in our DFT code, with a search for lower electronic states, 2 runs (64 to 74 atoms): 79 to 207 s each on 16 vCPUs (AMD EPYC, Intel Xeon).", "optB88-vdW single point on a slab in our DFT code, with a search for lower electronic states, 2 runs (64 to 74 atoms): 22 to 23 s each on 16 vCPUs (AMD EPYC).", "RPBE single point on a slab in our DFT code, with a search for lower electronic states, 2 runs (64 to 74 atoms): 19 to 26 s each on 16 vCPUs (AMD EPYC).", "searches for saddles and their ends with a learned potential, and not DFT (74 atoms): 24 s on one shared H100.", "rev-vdW-DF2 force constants of an adsorbate by finite differences in our DFT code, 2 runs (74 atoms): 776 to 1,008 s each on 16 vCPUs (Intel Xeon)."]}